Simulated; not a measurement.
{"formula": "TlAuHfTe3", "space_group": "P2_1/m", "property": "electric field gradients and quadrupole couplings", "method": {"name": "r²SCAN+rVV10", "program": "dft", "known_error": "These runs use's own PAW data, which differ from the ground state's."}, "notes": ["The gradients are for atoms at rest. Vzz is the tensor's principal value of largest size. A coupling is the size of eQVzz/h, for the isotope's tabulated quadrupole moment Q (Stone, IAEA, INDC(NDS)-0833, 2021). A site's number counts its element's sites in the structure's order.", "Spin–orbit coupling is left out, which can move the gradients at and beside Tl, Au, Hf and Te. In our tests it moved some heavy elements' by next to nothing, and Bi's in Bi₂Se₃ by over half.", "We haven't compared a gradient at Tl with measurement, so the known error doesn't cover it.", "The remaining notes are on the crystal's structure and ground state.", "The ground state's two gaps alone don't show whether spin–orbit coupling has inverted the bands.", "Without spin–orbit coupling, a narrow gap in r²SCAN+rVV10 of a compound of Sb, Te, Hg or Tl can be too wide as well as too narrow.", "With spin–orbit coupling a gap in r²SCAN+rVV10 is usually too narrow, unless the bands are inverted, so it needn't be nearer the real one than the gap without."], "caution": "Some of these results are doubtful; see the notes after them.", "structure": {"cell": {"a": 8.562, "b": 4.118, "c": 10.589, "beta": 110.67}, "sites": [["Tl", "2e", 0.2322, 0.25, 0.2112], ["Au", "2e", 0.4193, 0.25, 0.8925], ["Hf", "2e", 0.7944, 0.25, 0.3241], ["Te", "2e", 0.4236, 0.25, 0.6375], ["Te", "2e", 0.7758, 0.25, 0.0529], ["Te", "2e", 0.9454, 0.25, 0.6241]], "relaxed_in": "r²SCAN+rVV10", "starting_structure": "a calculated one from the Alexandria database"}, "values": {"sites": {"Tl": {"Vzz_1e21_V_per_m2": 7.12, "asymmetry": 0.28}, "Au": {"Vzz_1e21_V_per_m2": 3.77, "asymmetry": 0.72, "Vzz_axis": "at 66° to its shortest bond (to Te)", "isotope": "197Au", "quadrupole_coupling_size_MHz": 49.8, "highest_NQR_line_MHz": 27.0}, "Hf": {"Vzz_1e21_V_per_m2": -10.2, "asymmetry": 0.14, "isotope": "177Hf", "quadrupole_coupling_size_MHz": 829, "highest_NQR_line_MHz": 177}, "Te1": {"Vzz_1e21_V_per_m2": 29.7, "asymmetry": 0.12}, "Te2": {"Vzz_1e21_V_per_m2": 24.0, "asymmetry": 0.89}, "Te3": {"Vzz_1e21_V_per_m2": -2.54, "asymmetry": 0.95}}}, "ground_state": {"method": "r²SCAN+rVV10", "program": "dft", "energy_above_hull_meV_per_atom": 0, "magnetic_order": "none"}, "notes_on_the_results": {"notes": ["By Löwdin's projections in the DFT code, Au's d orbitals hold 9.72 electrons, and dxy + dx²−y² − (dxz + dyz)/2 − dz² is 0.00, with z along the axis of Vzz. These counts move charge from anions to cations, so they compare only between sites with like neighbours, and to about 0.03 electron. A positive imbalance makes Vzz more positive, but uneven p orbitals, which aren't counted, often outweigh it.", "The gradient at Au is less sure than the known error says. Those of linear gold(I) were 11 to 38% too small, and those of square-planar gold(III) up to 1.9 mm/s off, most of all where the measured one is near zero.", "Where the asymmetry is near 1, Vzz's sign and axis say little."]}, "run_times": {"this_property": ["r²SCAN+rVV10 single point with electric field gradients (12 atoms, 120 k-points): 69 s on 4 vCPUs (Intel Xeon).", "r²SCAN+rVV10 single point (12 atoms, 120 k-points): 26 s on 16 vCPUs (Intel Xeon).", "Together these used 12 vCPU-minutes."]}}